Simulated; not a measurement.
{"formula": "Li2AcNpF8", "space_group": "I-4", "property": "magnetic ground state among collinear orders", "method": {"name": "r²SCAN", "program": "dft", "known_error": "On compounds of Ce, Yb and the actinides in our tests, it told rightly whether a magnet has a net moment or is an antiferromagnet in 29 of 41, and gave moments to 30 of 43 that have no magnetic order."}, "notes": ["The moments are spins alone, and a site's is that within a sphere whose radius is about 0.4 of its atom's shortest bond.", "The values with spin–orbit coupling rest on a further run, with no atom moved and the spins started along c. All the others leave it out. A small change in an actinide's spin doesn't show that the coupling matters little.", "A partly filled 5f shell has several states in r²SCAN, and a calculation can end in one that is up to 0.1 eV per atom above the lowest, with another gap and another ranking of the magnetic orders.", "The moments on neptunium are the spins alone, without the orbital moment, which opposes the spin and is usually as large or larger. The real moments on neptunium, and their order, may be quite different, or they may vanish.", "The fillings of the 5f orbitals in these states weren't compared, so some of the difference between them may not be a coupling of the spins.", "r²SCAN puts the filled 5f levels of neptunium too high and the empty ones too low, so the real gap may be much wider than r²SCAN's, as it was by 1.5 to 2 eV in our tests of three dioxides.", "With spin–orbit coupling a gap in r²SCAN is usually too narrow, so it needn't be nearer the real one than the gap without."], "caution": "Some of these results are doubtful; see the notes after them.", "structure": {"cell": {"a": 5.338, "c": 11.842}, "sites": [["Li", "2a", 0, 0, 0], ["Li", "2c", 0, 0.5, 0.25], ["Ac", "2b", 0, 0, 0.5], ["Np", "2d", 0, 0.5, 0.75], ["F", "8g", 0.139, 0.2702, 0.9176], ["F", "8g", 0.1549, 0.7716, 0.326]], "relaxed_in": "r²SCAN", "starting_structure": "a calculated one from the Alexandria database"}, "values": {"magnetic_order": "antiferromagnetic", "kind_of_order_is_decided_in_this_method": true, "net_moment_μB_per_formula_unit": 0.0, "site_moments_μB": {"Np": [3.49, -3.49]}, "with_spin_orbit": {"sizes_of_spin_moments_μB": {"Np": 3.37}}, "without_it_on_the_same_k_points": {"sizes_of_spin_moments_μB": {"Np": 3.49}}, "list_of_orders": [{"order": "the ground state's order (spins opposed in half of the Np–Np pairs at 5.33 Å and half at 7.02 Å)", "energy_meV_per_magnetic_atom": -140}, {"order": "spins opposed in all of the Np–Np pairs at 5.33 Å and half at 7.02 Å", "energy_meV_per_magnetic_atom": -140}, {"order": "spins opposed in none of the Np–Np pairs at 5.33 Å and all at 7.02 Å", "energy_meV_per_magnetic_atom": 0.0}, {"order": "parallel spins", "energy_meV_per_magnetic_atom": 0}]}, "ground_state": {"method": "r²SCAN", "program": "dft", "energy_above_hull_meV_per_atom": 66}, "notes_on_the_results": {"notes": ["By their coarse meshes of k-points, the list's energies can be several meV off.", "Spins are opposed in half of the Np–Np pairs at 5.34 Å and in half at 7.02 Å. The spins form alternating (101) layers, 4.9 Å apart.", "This is the lowest state found from four collinear starts. The list's distances and energies, per Np, are from rougher runs with fewer k-points, on the structure relaxed from parallel spins. With the two compared states relaxed and with the full k-points, this state lies 144 meV per Np below parallel spins.", "In its magnetic order, a distortion strains the crystal by up to 0.5% and shifts atoms by up to 0.01 Å, which is averaged out in the structure that is given."]}}